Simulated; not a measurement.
{"formula": "La2PdAu4Ga3", "space_group": "P-4m2", "property": "orbital make-up of the electronic states", "method": {"name": "r²SCAN, with Löwdin's projections of the states", "program": "our DFT code", "known_error": "In our tests on 61 crystals, our DFT code and VASP agreed within 0.05 eV on a centre and 1 point on a share nine times in ten, but another choice of orbitals often changes a share by 10 to 60% of itself, and typically moves a centre by 0.1 eV, or by 0.3 for an early metal's d and 0.7 for a metal's p."}, "notes": ["Our DFT code projects the states on free atoms' orbitals, made orthogonal by Löwdin's method, and our own script averages over energy, so counts and shares are approximate.", "A shell's centre is the mean energy of the middle 80% of its filled states, over all its element's atoms, and its marks are the means around their 10% and 90% points. Its count includes its share of the bonds, so a formally empty shell has one too.", "Energies are from the Fermi level, and states are counted down to −12 eV, or −17 for La 5d, Ga 4s and Ga 4p. A shell may have gaps between its marks, so its centre is a mean and needn't be a level. Weight in a distant band can pull a mark far out, and the centre too.", "Densities of states are of both spins, and are converged to about 5%, except beside narrow peaks and in dips. Those at the Fermi level are averaged over about 0.1 eV, so beside a steep edge they take in its tail.", "The rest of the states lies in shells that aren't named, such as most elements' outer s, or in no orbital, as between the atoms. Most metals' empty p shells aren't projected on, so their neighbours' counts and shares take in part of that weight.", "The d shell of La is wide enough to take in part of the neighbours' states, so its weight in the filled states and at the Fermi level can be too high.", "The f shell of La is empty in the free atom, so its count is mixed in from other states, and its weight in the filled states and at the Fermi level depends much on the projection.", "These states are calculated without spin–orbit coupling, which would split Au 5d."], "values": {"filled_shells": {"La 5d": {"electrons_per_atom": 2.0, "centre_eV": -2.62, "lower_mark_eV": -6.8, "upper_mark_eV": -0.3}, "La 4f": {"electrons_per_atom": 0.2, "centre_eV": -1.9, "lower_mark_eV": -5.4, "upper_mark_eV": -0.1}, "Pd 4d": {"electrons_per_atom": 9.4, "centre_eV": -2.6, "lower_mark_eV": -5.2, "upper_mark_eV": -1.4}, "Au 5d": {"electrons_per_atom": 9.5, "centre_eV": -5.1, "lower_mark_eV": -6.1, "upper_mark_eV": -3.5}, "Ga 4s": {"electrons_per_atom": 1.3, "centre_eV": -6.59, "lower_mark_eV": -8.8, "upper_mark_eV": -1.5}, "Ga 4p": {"electrons_per_atom": 2.4, "centre_eV": -3.05, "lower_mark_eV": -6.2, "upper_mark_eV": -0.4}}, "states_at_the_fermi_level_per_eV_per_atom": 0.56, "mean_states_per_eV_per_atom_in_ranges_from_the_fermi_level": {"−1.5 to 0 eV": 0.5, "−0.3 to 0 eV": 0.52, "0 to 0.3 eV": 0.54, "0 to 1.5 eV": 0.5}, "shares_at_the_fermi_level_percent": {"Ga 4p": 37, "La 5d": 31, "Au 5d": 8, "Pd 4d": 5, "La 4f": 5, "Ga 4s": 3, "the rest": 11}, "states_at_the_fermi_level_per_eV_per_atom_of_its_element": {"La 5d": 0.87, "La 4f": 0.13, "Pd 4d": 0.27, "Au 5d": 0.12, "Ga 4s": 0.054, "Ga 4p": 0.69}}, "structure": {"cell": {"a": 4.411, "c": 10.765}, "sites": [["La", "2g", 0, 0.5, 0.244], ["Pd", "1a", 0, 0, 0], ["Au", "1c", 0.5, 0.5, 0.5], ["Au", "1d", 0, 0, 0.5], ["Au", "2g", 0, 0.5, 0.8591], ["Ga", "1b", 0.5, 0.5, 0], ["Ga", "2g", 0, 0.5, 0.6267]], "relaxed_in": "r²SCAN", "starting_structure": "a calculated one from the Alexandria database"}, "ground_state": {"method": "r²SCAN", "program": "our DFT code", "energy_above_hull_meV_per_atom": 75, "magnetic_order": "none"}, "notes_on_the_results": {"notes": ["Within 1.5 eV of the Fermi level the density of states, per eV and atom and averaged over about 0.1 eV, is highest (0.64) at +0.45 eV. Within 1.5 eV of the Fermi level it is lowest (0.33) at −1.45 eV."]}, "run_times": {"this_property": ["Our DFT code, r²SCAN single point with density of states (10 atoms, 256 k-points, 1,350-point k-mesh for the density of states): 75 s on 16 vCPUs (Intel Xeon)."]}}